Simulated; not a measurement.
{"series": "Guests making the same hops into vacancies of amorphous Ru₅₀Ta₅₀, in which only the guest changes", "guest": "W", "host": "amorphous Ru₅₀Ta₅₀", "what": "One W atom on a site of Ru or Ta, hopping into a vacancy of that site's element beside it. A real glass needn't diffuse by vacancies, which can close up, above all when it's warm.", "method": "Plane-wave PAW DFT in our DFT code, in neutral cells at the host's own lattice, with a Gaussian smearing of 0.1 eV and no vibrational terms. r²SCAN relaxed the atoms to about 0.025 eV/Å, and ran climbing-image elastic bands to 0.06, at the one k-point (¼, ¼, ¼) and without the program's default test that a top has only one unstable direction. Its energies are single points with a search for lower electronic states, on a shifted 2×2×2 mesh, with a smooth cutoff centred on 510 eV, and are extrapolated to no smearing. PBEsol and RPBE have the same structures, scaled to the host's volume in that functional, with no relaxation or search of their own, so a very low barrier can come out negative. They start from r²SCAN's state, or for a foreign guest from V to Ni afresh, with a moment on it.", "search": "The learned potential PET-MAD-S 1.6 tried 24 random vacancies, each with up to three of its nearest like atoms. 15 stayed open at both ends of a hop with a barrier, and each took its easiest such hop. r²SCAN ran 12 of them for the host's own atom, and these are among those that it confirmed. So they aren't a fair sample of all its sites, and probably favour that atom over a guest. A guest starts from that atom's band. The potential also relaxed three bowed paths for it, and r²SCAN ran the lowest that went another way, if that was about as low. Other neighbours' hops, and the vacancy's way back round the guest, weren't tried.", "definitions": "The substitution energy is that of exchanging a host atom for the guest, with both elements as reservoirs. It and the binding count from any lower state to which the host relaxed once its atom was put back (host_settled_by_eV). A vacancy's formation energy is against its own element too. The binding is positive where the guest makes the vacancy cheaper to form. The barrier is the path's top over its start. The activation over the host's own atom is the guest's barrier, less that atom's on the same hop and less the binding. An element's reference is its crystal, relaxed in each functional: body-centred cubic W; hexagonal close-packed Ru; body-centred cubic Ta. A rate is (kT/h) exp(−barrier/kT), with that prefactor assumed, for a guest that is already at the start. It ignores the hop back, and so is no rate of diffusion. Neighbours lie within 0.45 Å of the sum of the two covalent radii. Charges and volumes are Bader's, and are null where the program warned of unstable basins at or beside the guest, and for Be, whose charges proved erratic. Moments are Hirshfeld's, and in a host that is otherwise no magnet a small one on the cell alone may be an artefact. atoms_near lists those within 3.6 Å of the guest, by their x, y and z from it in Å. band is at the one k-point, and gives each image's distance of the guest from its start in Å, and its energy in eV. Of the other bands, an unfinished one was usually stopped as too high, so its top is no saddle, and one to no well ends under 0.05 eV below its top. band's_warnings are the program's own codes. estimated_change_at_a_relaxed_volume_eV comes from the pressures and the bulk modulus, and isn't included in any value.", "lab_check": "This missed its check. In 14 cases in glasses of metals alone, changes between guests in the main method's mean activation over the host's own atom were set against those in measured activation energies of diffusion (Hahn et al., 1987; Dörner and Mehrer, 1991; Sharma et al., 1994; Faupel et al., 2003). They were off by a mean of 0.28 eV, or 99% of their measured size, and 3 of the 6 over 0.3 eV had the right sign. No barrier, binding, substitution energy or vacancy's energy was checked by itself.", "known_errors": "Sites differ, and one guest's barriers in one host scatter by a median 60% of their mean. A missed path leaves a barrier too high. Twice as many bowed paths from another seed moved 48 barriers by a mean of 0.000 eV (0.0% of their mean size). Going from the one k-point to the mesh moved 1309 barriers of voids and vacancies by a mean of 0.05 eV (5% of their mean size), and a 3×3×3 mesh then moved 16 voids' barriers by a mean of 0.02 eV (1% of their mean size). VASP's r²SCAN, on the same structures, differed from 23 barriers by a mean of 0.005 eV (0.5% of their mean size). The test of a top's order left 13 voids' barriers unchanged, 12 of them in metallic glasses. Three more, in trial cells of nitrides, gave no comparison, as the repeat found a lower start. No larger cell was tried.", "the_host": {"cells": "3 periodic cells with no surface, chosen from four or five for a low energy and no strong Bragg peak, though so small a cell can be partly ordered or demixed. Learned potentials quenched them from the melt (NEP89, under 1 GPa, at about 9 K/ps; PET-MAD-S 1.6 at about 60 and 70 K/ps). The learned PET-MAD-S 1.6 annealed each briefly and kept whichever of 550 or more local disturbances, swaps of unlike atoms among them, lowered it, and r²SCAN relaxed it to about zero stress. Such a glass can still settle further, and a deposited film can be more porous, less pure or crystalline.", "atoms_in_a_cell": {"Ru": 50, "Ta": 50}, "in_r²SCAN_without_spin": {"density_g_cm3": 14.5, "one_cell's_rough_bulk_modulus_GPa": 250, "states_at_the_Fermi_level_per_eV_and_atom": 0.72, "mean_Bader_charges_e": {"Ru": -1.0, "Ta": 1.0}}}, "over_the_hops": {"on_Ru_sites": {"substitution_energy_eV": {"count": 2, "mean": {"r²SCAN": 0.85, "PBEsol": 0.77, "RPBE": 0.75}, "r²SCAN's_range": [0.81, 0.89], "r²SCAN's_standard_error": 0.04, "methods'_agreement_beyond_0.05_eV": {"on_each_member's_sign": {"agree": 2, "disagree": 0}, "on_each_pair's_order": {"agree": 1, "disagree": 0}}}, "activation_over_the_host's_own_atom_eV": {"count": 1, "mean": {"r²SCAN": -0.03, "PBEsol": -0.07, "RPBE": 0.02}, "methods'_agreement_beyond_0.05_eV": {"on_each_member's_sign": {"agree": 0, "disagree": 0, "too_close_to_tell": 1}}}}, "on_Ta_sites": {"substitution_energy_eV": {"count": 2, "mean": {"r²SCAN": 0.74, "PBEsol": 0.67, "RPBE": 0.67}, "r²SCAN's_range": [0.47, 1.0], "r²SCAN's_standard_error": 0.26, "methods'_agreement_beyond_0.05_eV": {"on_each_member's_sign": {"agree": 2, "disagree": 0}, "on_each_pair's_order": {"agree": 1, "disagree": 0}}}, "activation_over_the_host's_own_atom_eV": {"count": 1, "mean": {"r²SCAN": 0.1, "PBEsol": 0.14, "RPBE": 0.11}, "methods'_agreement_beyond_0.05_eV": {"on_each_member's_sign": {"agree": 1, "disagree": 0}}}}}, "hops": [{"hop": 1, "cell": 1, "between_sites_of": "Ru", "no_binding": "The guest's places with and without the vacancy are 1.1 Å apart, so the difference between two sites might count as binding.", "substitution_energy_eV": {"r²SCAN": 0.89, "PBEsol": 0.83, "RPBE": 0.79}, "barrier_of_the_host's_own_atom_eV": {"r²SCAN": 0.21, "PBEsol": 0.24, "RPBE": 0.19}, "vacancy's_formation_energy_with_no_guest_eV": {"r²SCAN": 2.15, "PBEsol": 2.3, "RPBE": 2.03}, "in_r²SCAN": {"with_no_vacancy": {"distance_from_the_site_Å": 0.1, "neighbours": {"Ru": {"count": 6, "shortest_Å": 2.54, "mean_Å": 2.73}, "Ta": {"count": 6, "shortest_Å": 2.7, "mean_Å": 2.87}}, "charge_e": 0.08, "volume_Å³": 15.9, "moment_μB": 0.0}, "at_the_start": {"neighbours": {"Ru": {"count": 5, "shortest_Å": 2.43, "mean_Å": 3.07}, "Ta": {"count": 8, "shortest_Å": 2.56, "mean_Å": 3.01}}, "charge_e": -0.3, "volume_Å³": 19.7, "moment_μB": 0.0, "atoms_near": "Ru -1.57 -1.79 -0.52; Ta 0.74 1.98 1.45; Ta 2.21 1.13 -1.26; Ta 0.54 -1.34 -2.38; Ta -2.21 0.39 1.69; Ru 2.61 -1.51 -0.46; Ta 1.90 -0.98 2.24; Ru -0.71 -2.27 2.02; Ta -0.21 1.57 -2.86; Ru 0.53 3.06 -1.06; Ta 0.58 -3.28 0.11; Ru -0.13 0.09 3.43; Ta -2.46 -0.06 -2.48; Ru 3.22 0.98 1.07; Ru -1.49 3.15 0.76"}, "at_the_top": {"neighbours": {"Ru": {"count": 5, "shortest_Å": 2.39, "mean_Å": 3.12}, "Ta": {"count": 8, "shortest_Å": 2.62, "mean_Å": 3.03}}, "charge_e": -0.36, "volume_Å³": 20.1, "moment_μB": 0.0, "atoms_near": "Ru -1.18 -2.07 -0.17; Ta 1.10 1.60 1.76; Ta 0.90 -1.60 -2.06; Ta -1.88 0.13 2.11; Ta 2.55 0.85 -0.87; Ta 0.15 1.34 -2.54; Ta -2.10 -0.29 -2.18; Ru 0.90 2.83 -0.72; Ru -1.09 2.88 1.15; Ru 2.92 -1.73 -0.10; Ru -0.37 -2.52 2.38; Ta 2.24 -1.20 2.53"}, "moving_most_across_the_top": "the guest", "at_the_end": {"neighbours": {"Ru": {"count": 6, "shortest_Å": 2.63, "mean_Å": 2.87}, "Ta": {"count": 7, "shortest_Å": 2.66, "mean_Å": 3.02}}, "charge_e": -0.11, "volume_Å³": 18.0, "moment_μB": 0.0}, "jump_Å": 1.78, "neighbours_left_behind": 5, "other_atoms_that_moved_over_1_Å": [], "band": [[0.0, 0.0], [0.2, 0.03], [0.6, 0.16], [1.0, -0.21], [1.4, -0.66], [1.6, -0.82], [1.8, -0.84]], "moved_with_spin": false, "rise_in_the_cell's_pressure_from_start_to_top_GPa": 0.03, "estimated_change_at_a_relaxed_volume_eV": {"barrier": 0.0}}}, {"hop": 2, "cell": 1, "between_sites_of": "Ta", "no_barrier": "Beside this guest, a host atom (Ru) moved into the vacancy, so the guest doesn't make this hop.", "no_binding": "The vacancy didn't stay open beside this guest.", "substitution_energy_eV": {"r²SCAN": 0.47, "PBEsol": 0.45, "RPBE": 0.43}, "barrier_of_the_host's_own_atom_eV": {"r²SCAN": 0.49, "PBEsol": 0.47, "RPBE": 0.48}, "vacancy's_formation_energy_with_no_guest_eV": {"r²SCAN": 2.5, "PBEsol": 2.61, "RPBE": 2.3}, "in_r²SCAN": {"with_no_vacancy": {"distance_from_the_site_Å": 0.1, "neighbours": {"Ru": {"count": 7, "shortest_Å": 2.73, "mean_Å": 2.97}, "Ta": {"count": 7, "shortest_Å": 2.57, "mean_Å": 2.95}}, "charge_e": -0.04, "volume_Å³": 17.2, "moment_μB": 0.0}, "at_the_start": {"neighbours": {"Ru": {"count": 8, "shortest_Å": 2.73, "mean_Å": 2.94}, "Ta": {"count": 6, "shortest_Å": 2.6, "mean_Å": 2.94}}, "charge_e": 0.1, "volume_Å³": 16.8, "moment_μB": 0.0, "atoms_near": "Ta -1.48 0.70 2.02; Ta 1.16 -0.68 -2.27; Ru 1.27 -1.09 2.16; Ru 2.01 1.98 0.00; Ru -2.17 1.79 -0.37; Ru 1.08 -2.61 -0.29; Ru -2.80 -0.80 0.15; Ta -0.97 -2.46 1.27; Ru 2.89 -0.46 -0.28; Ta -0.02 2.18 -2.11; Ta -0.17 3.07 0.63; Ru -1.28 -2.26 -1.84; Ru 0.99 1.69 2.59; Ta -1.91 -0.01 -2.69"}}}, {"hop": 3, "cell": 2, "between_sites_of": "Ru", "substitution_energy_eV": {"r²SCAN": 0.81, "PBEsol": 0.72, "RPBE": 0.71}, "activation_over_the_host's_own_atom_eV": {"r²SCAN": -0.03, "PBEsol": -0.07, "RPBE": 0.02}, "barrier_of_the_host's_own_atom_eV": {"r²SCAN": 1.19, "PBEsol": 1.08, "RPBE": 1.04}, "vacancy's_formation_energy_with_no_guest_eV": {"r²SCAN": 2.29, "PBEsol": 2.21, "RPBE": 2.06}, "in_r²SCAN": {"with_no_vacancy": {"distance_from_the_site_Å": 0.1, "neighbours": {"Ru": {"count": 5, "shortest_Å": 2.47, "mean_Å": 2.73}, "Ta": {"count": 8, "shortest_Å": 2.69, "mean_Å": 3.01}}, "charge_e": -0.08, "volume_Å³": 16.9, "moment_μB": 0.0}, "at_the_start": {"neighbours": {"Ru": {"count": 4, "shortest_Å": 2.52, "mean_Å": 2.73}, "Ta": {"count": 8, "shortest_Å": 2.71, "mean_Å": 2.99}}, "charge_e": -0.23, "volume_Å³": 18.6, "moment_μB": 0.0, "atoms_near": "Ru -0.09 0.16 2.51; Ru -0.63 -0.81 -2.51; Ta 2.41 1.09 0.62; Ta -2.50 -1.00 -0.64; Ru 1.82 -1.68 1.30; Ta 0.13 2.84 -0.38; Ru -1.94 1.51 -1.53; Ta 0.44 -2.68 -0.99; Ta -2.15 1.62 1.09; Ta -0.91 -2.45 1.56; Ta 0.95 1.25 -2.65"}, "at_the_top": {"neighbours": {"Ru": {"count": 4, "shortest_Å": 2.51, "mean_Å": 2.83}, "Ta": {"count": 9, "shortest_Å": 2.59, "mean_Å": 3.2}}, "charge_e": -0.05, "volume_Å³": 19.3, "moment_μB": 0.0, "atoms_near": "Ru 0.54 -1.38 2.03; Ta 1.27 1.62 1.58; Ta -0.77 -2.58 -0.50; Ru -2.04 -0.43 -1.89; Ru -1.31 0.62 2.42; Ta -0.42 1.63 -2.28; Ta 2.06 -2.21 -0.56; Ru 1.55 2.62 -0.90; Ta -1.09 3.01 0.30; Ta 3.29 0.40 -0.87; Ta 2.98 -0.71 1.78"}, "moving_most_across_the_top": "the guest", "at_the_end": {"neighbours": {"Ru": {"count": 5, "shortest_Å": 2.91, "mean_Å": 3.0}, "Ta": {"count": 8, "shortest_Å": 2.61, "mean_Å": 2.92}}, "charge_e": -0.33, "volume_Å³": 19.0, "moment_μB": 0.0}, "jump_Å": 2.83, "neighbours_left_behind": 7, "other_atoms_that_moved_over_1_Å": [], "band": [[0.0, 0.0], [0.2, 0.14], [0.6, 0.41], [1.0, 0.63], [1.5, 0.8], [2.1, 0.62], [2.5, 0.4], [2.8, 0.05], [2.9, -0.02], [2.8, -0.08], [2.8, -0.12]], "moved_with_spin": false, "rise_in_the_cell's_pressure_from_start_to_top_GPa": -0.35, "estimated_change_at_a_relaxed_volume_eV": {"barrier": -0.01}}}, {"hop": 4, "cell": 3, "between_sites_of": "Ta", "substitution_energy_eV": {"r²SCAN": 1.0, "PBEsol": 0.88, "RPBE": 0.91}, "activation_over_the_host's_own_atom_eV": {"r²SCAN": 0.1, "PBEsol": 0.14, "RPBE": 0.11}, "barrier_of_the_host's_own_atom_eV": {"r²SCAN": 1.18, "PBEsol": 1.02, "RPBE": 1.07}, "vacancy's_formation_energy_with_no_guest_eV": {"r²SCAN": 3.33, "PBEsol": 3.53, "RPBE": 3.11}, "in_r²SCAN": {"with_no_vacancy": {"distance_from_the_site_Å": 0.0, "neighbours": {"Ru": {"count": 9, "shortest_Å": 2.62, "mean_Å": 2.86}, "Ta": {"count": 6, "shortest_Å": 2.82, "mean_Å": 3.19}}, "charge_e": 0.55, "volume_Å³": 15.9, "moment_μB": 0.0}, "at_the_start": {"neighbours": {"Ru": {"count": 9, "shortest_Å": 2.6, "mean_Å": 2.87}, "Ta": {"count": 5, "shortest_Å": 2.82, "mean_Å": 3.16}}, "charge_e": 0.53, "volume_Å³": 16.5, "moment_μB": 0.0, "atoms_near": "Ru -2.44 0.05 0.91; Ru -1.83 -0.96 -1.60; Ru 1.22 0.35 -2.33; Ru -1.24 2.37 0.10; Ta 1.63 -0.22 2.28; Ru 1.06 -2.48 1.01; Ru 0.91 -2.20 -1.71; Ru -0.79 1.23 2.62; Ru 2.84 1.32 0.03; Ta -1.29 1.47 -2.46; Ta 2.95 -1.15 -0.43; Ta 1.06 2.60 1.70; Ru -1.22 -1.66 2.62; Ta 1.21 2.84 -1.36"}, "at_the_top": {"neighbours": {"Ru": {"count": 6, "shortest_Å": 2.45, "mean_Å": 2.58}, "Ta": {"count": 4, "shortest_Å": 3.04, "mean_Å": 3.27}}, "charge_e": 0.58, "volume_Å³": 17.2, "moment_μB": 0.0, "atoms_near": "Ru 2.02 -1.09 0.87; Ru -1.21 0.76 -2.00; Ru -0.45 -0.10 2.44; Ru -1.70 1.65 0.76; Ru 1.76 -0.61 -1.92; Ru 1.43 2.01 -1.54; Ta 2.05 1.40 1.74; Ta 1.20 -2.99 -0.71; Ta -0.22 -1.80 -2.77; Ta -3.37 0.18 -0.64"}, "moving_most_across_the_top": "the guest", "at_the_end": {"neighbours": {"Ru": {"count": 10, "shortest_Å": 2.5, "mean_Å": 2.93}, "Ta": {"count": 5, "shortest_Å": 2.92, "mean_Å": 3.17}}, "charge_e": 0.61, "volume_Å³": 16.1, "moment_μB": 0.0}, "jump_Å": 3.19, "neighbours_left_behind": 9, "other_atoms_that_moved_over_1_Å": [], "band": [[0.0, 0.0], [0.2, 0.1], [0.6, 0.26], [0.8, 0.57], [1.2, 1.17], [1.8], [2.7, 0.17], [3.2, -0.41]], "moved_with_spin": false, "rise_in_the_cell's_pressure_from_start_to_top_GPa": -0.31, "estimated_change_at_a_relaxed_volume_eV": {"barrier": -0.01}}}], "run_times": ["r²SCAN relaxations and elastic bands in our DFT code, for a hop into a vacancy, 8 runs (99 atoms): 30 to 75 s each on one H200.", "searches for lower electronic states, and single points in r²SCAN, PBEsol and RPBE, in our DFT code, 15 runs (99 to 100 atoms): 46 to 170 s each on one H200.", "a search for paths on the learned potential PET-MAD-S 1.6, 4 runs (99 atoms): 677 to 1,340 s each on 4 vCPUs (AMD EPYC).", "r²SCAN relaxations in our DFT code, of a guest on the host's site, 4 runs (100 atoms): 257 to 464 s each on 8 vCPUs (AMD EPYC, Intel Xeon).", "r²SCAN relaxation of an element's crystal in our DFT code, 3 runs (1 to 2 atoms): 9 to 12 s each on 8 vCPUs (AMD EPYC).", "PBEsol relaxation of an element's crystal in our DFT code, 3 runs (1 to 2 atoms): 7 to 9 s each on 8 vCPUs (AMD EPYC).", "RPBE relaxation of an element's crystal in our DFT code, 3 runs (1 to 2 atoms): 8 to 9 s each on 8 vCPUs (AMD EPYC)."]}